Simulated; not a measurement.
{"formula": "Sr2NiWO6", "space_group": "I4/m", "property": "relaxed structure and formation energy", "method": {"name": "r²SCAN+U (U = 2.4 eV on Ni and 3 eV on W)", "program": "dft", "known_error": "On oxides and halides with a U in our tests, it missed measured formation enthalpies by 0.03 eV per atom and volumes by 1% on average. Its competing phases and elements may have used any of our builds. Put on one zero, their energies agreed within 0.13 meV per atom in nine of ten, but about one magnetic run in fifty ended in another state."}, "notes": ["A learned potential took the relaxation's first steps, and DFT finished it. No distortion of lower symmetry was looked for, except any that an order of spins or orbitals brings, so the crystal may be unstable against one.", "The values with spin–orbit coupling rest on a further run, with no atom moved and the spins started along c. All the others leave it out.", "The energies of the metals with a U, and of O₂, F₂ and Cl₂, each have a shift that is fitted to measured formation enthalpies.", "A label such as O1 counts that element's sites, in the structure's order.", "The formation energy is relative to fcc Sr (ferromagnetic in r²SCAN, unlike the real metal; the moments lower that metal by about 8 meV per Sr atom), Ni's fitted energy, W's fitted energy and O₂'s fitted energy.", "Its gap is called direct or indirect in the zone of the magnetic cell, which is twice as large as the crystal's primitive cell and folds its bands.", "The formation energy isn't corrected for spin–orbit coupling.", "In our tests on oxides of divalent Mn or Ni, the gap in r²SCAN with a U was mostly too narrow, by up to 1.8 eV.", "r²SCAN+U can choose the wrong magnetic order, or give one to a crystal that really has none."], "structure": {"cell": {"a": 5.555, "c": 7.967}, "sites": [["Sr", "4d", 0, 0.5, 0.25], ["Ni", "2a", 0, 0, 0], ["W", "2b", 0, 0, 0.5], ["O", "4e", 0, 0, 0.2591], ["O", "8h", 0.2221, 0.2961, 0]], "relaxed_in": "r²SCAN+U (U = 2.4 eV on Ni and 3 eV on W)", "before_relaxation": {"source": "a measured one from the Crystallography Open Database", "space_group": "I4/m", "cell": {"a": 5.557, "c": 7.913}, "sites": [["Sr", "4d", 0, 0.5, 0.25], ["Ni", "2a", 0, 0, 0], ["W", "2b", 0, 0, 0.5], ["O", "4e", 0, 0, 0.255], ["O", "8h", 0.227, 0.289, 0]]}}, "values": {"formation_energy_eV_per_atom": -2.628, "energy_above_hull_meV_per_atom": 0, "band_gap_eV": 3.5, "gap_is_direct": false, "least_direct_gap_eV": 3.53, "density_g_per_cm3": 6.94, "volume_Å3_per_atom": 12.29, "magnetic_order": "antiferromagnetic", "kind_of_order_is_decided_in_this_method": true, "net_moment_μB_per_formula_unit": 0.0, "band_gap_with_spin_orbit_eV": 3.45, "dimensions_of_bonding": 3, "is_polar": false, "nearest_neighbours_Å": {"W–O": 1.92, "Ni–O": 2.06, "Sr–O": 2.6}, "neighbours": {"Sr": "12 O (4 at 2.60, 4 at 2.78 and 4 at 3.01 Å) [SrO₁₂ cuboctahedron]", "Ni": "6 O at 2.06 Å [NiO₆ octahedron]", "W": "6 O at 1.92 Å [WO₆ octahedron]", "O1": "1 W at 1.92 Å, 1 Ni at 2.06 Å (W–O–Ni 180°) and 4 Sr at 2.78 Å", "O2": "1 W at 1.92 Å, 1 Ni at 2.06 Å (W–O–Ni 163°) and 4 Sr (2 at 2.60 and 2 at 3.01 Å)"}, "shortest_distances_of_other_pairs_Å": {"Sr–Ni": 3.42, "Sr–W": 3.42, "Sr–Sr": 3.93, "Ni–W": 3.93}, "lowest_mixture_of_other_formulas": [{"formula": "Sr2WO5", "space_group": "C2/m", "share_of_atoms": 0.8, "formation_energy_eV_per_atom": -2.944, "structure_is_from": "our own calculations"}, {"formula": "NiO", "space_group": "Fm-3m", "share_of_atoms": 0.2, "formation_energy_eV_per_atom": -1.234, "structure_is_from": "the Materials Project"}], "energy_above_that_mixture_meV_per_atom": -25}, "measured": ["Measured at an unlisted temperature: a = 5.557 Å and c = 7.913 Å (Iwanaga et al., Materials Research Bulletin 35, 449, 2000; COD 1526460). The relaxed volume is 0.6% larger. In the measured cell, the relaxed fractional coordinates put every atom within 0.05 Å of its measured place.", "The measured optical gap is 3.17 eV, from a Tauc plot for direct transitions, at room temperature, by diffuse reflectance, on a powder, taken here to be of the form with space group I4/m (Mohamed Saadon et al., Scientific Reports, 2023).", "The measured magnetic order is antiferromagnetic, collinear, of type II, k = (1/2, 0, 1/2), at 1.5 K, by neutron diffraction, on a powder (Su et al., arXiv:2303.14370, 2023).", "The measured ordered moment of its Ni atoms is 1.9 ± 0.2 μB, at 1.5 K, by neutron diffraction, on a powder (Su et al., arXiv:2303.14370, 2023).", "The measured Néel temperature is 56 K, from the magnetic susceptibility, on a polycrystal (Su et al., arXiv:2303.14370, 2023).", "The measured direction of the moments is about 29° from c, roughly towards [110], at 1.5 K, by neutron diffraction, on a powder (Su et al., arXiv:2303.14370, 2023).", "The measured Weiss temperature is −92.8 K, fitted from 200 to 300 K, from the magnetic susceptibility, on a polycrystal (Su et al., arXiv:2303.14370, 2023).", "Another published value of the Weiss temperature is −175 K (quoted by Thompson et al., arXiv:1312.6553, 2013).", "The measured highest Raman-active phonon that isn't an LO mode is 850 cm⁻¹, at room temperature, by Raman spectroscopy, on a nanocrystalline powder (Bijelić et al., Molecules, 2020).", "A real order can be non-collinear, or repeat over a longer distance than any of the few arrangements that are calculated.", "An ordered moment that is measured by neutrons includes the orbital part, and in an antiferromagnet is lowered by zero-point fluctuations of the spins, while a calculated one is the spin within a sphere.", "Measured: band gap 3.3 eV (powder, UV-vis diffuse reflectance).", "Measured: band gap 3.17 eV (powder, diffuse reflectance).", "Measured on Sr2NiWO6 (tetragonal double perovskite, I4/m): density 6.97 g/cm³ (powder, nanostructure, 292 K, X-ray density, nanocrystalline, 49 nm crystallites, XRD Rietveld refinement).", "Measured: volume 12.22 Å³/atom (diffraction)."], "notes_on_the_results": {"notes": ["The hull is built from a list of measured and predicted phases of these elements, in the same method. Most of those were relaxed by a learned potential and then loosely by DFT, which in a few left the potential's cell as it was. Where a further search of such a phase's structure and magnetic order ended lower and lowers the hull, that result counts.", "Through its 12 O, Sr shares faces with 6 Sr, 4 Ni and 4 W, and corners with 12 Sr. Through its 6 O, Ni shares faces with 8 Sr, and corners with 6 W. Through its 6 O, W shares faces with 8 Sr, and corners with 6 Ni.", "Another structure of this formula, one from the Materials Project in space group Fm-3m, lies 7 meV per atom above the crystal.", "The relaxed crystal is itself among the listed phases, one from the Materials Project, and the Materials Project or the COD lists a sample in its space group.", "Occupations of the d shells' natural orbitals, out of 1 for each spin, with U = 2.4 eV on Ni and 3 eV on W: Ni, majority 1.00 × 3, 0.99 × 2 and minority 0.99 × 3, 0.14 × 2; W, 0.40, 0.39, 0.35 × 3 in both spins."]}, "run_times": {"relaxation_and_ground_state": ["r²SCAN+U single point, 9 runs: from 6 s (10 atoms, 4×4×4 k-mesh, light settings) to 8.1 min (20 atoms, 256 k-points, spin-polarised) on 4 vCPUs, summing to 10 min.", "r²SCAN+U relaxation (10 atoms, 4×4×4 k-mesh, spin-polarised, 5 steps): 13 s on 4 vCPUs (Intel Xeon 6975P-C).", "r²SCAN+U single point with band energies, 2 runs (20 atoms, spin-polarised): 7 s (24 k-points, bands at 11 k-points) and 39 s (256 k-points, bands at 154 k-points) on 16 vCPUs (AMD EPYC).", "r²SCAN+U single point with band energies (20 atoms, 256 k-points, bands at 21 k-points, spin-polarised): 2.2 min on 4 vCPUs (Intel Xeon 6975P-C).", "r²SCAN+U+SOC single point with band energies (20 atoms, 24 k-points, bands at 11 k-points): 3.8 min on 4 vCPUs (AMD EPYC 9R45).", "Together these used 78 vCPU-minutes."]}}